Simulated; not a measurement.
{"material": "AlN with P on 2.08% of the anion sites, stress-free", "series": ["Wurtzites with 1 P on anion sites, in a cell of 48 formula units, stress-free: the host changes", "AlN with n P on anion sites, in a cell of 48 formula units, stress-free: the number n changes"], "method": "Plane-wave PAW DFT in our DFT code, with static nuclei, in a neutral periodic cell of 48 formula units, Al48PN47. Structures were searched with the learned potential PET-MAD, which also proposed the steps, and relaxed on r²SCAN+rVV10's forces at the k-point (¼, ¼, ¼). Values in r²SCAN, PBEsol and LDA are each relaxed again in that functional, on its own lattice, and HSE06's are single points on the r²SCAN+rVV10 structures. Energies, gaps and charges are taken on four k-points that include Γ, after a search for lower electronic states, which also tries spin in the main method, and in the others if the gap is narrow. A gap is between the last filled and the first empty level there, a defect's included. The smooth cutoff is centred at 570 eV, or 510 eV in HSE06. The cell's size and c/a are free, and it keeps its hexagonal shape. Coordinations are Hoppe's effective ones, with their weighted bond lengths. The dopants' and vacancies' sites aren't searched again in the reversed state, so it can differ in energy. Uniform reversal is a climbing elastic band on which the columns of atoms along c are held in step. The atoms are otherwise free. A barrier is its top over the starting state. That top wasn't tested for a second unstable direction, so a lower way may lie beside it. The polarisation is half the charge that a reversal moves along c, by Berry phases. Those phases, and the images' and the reversed state's energies, are at (¼, ¼, ¼). The steepest slope is the field along c at which the band's own path would run downhill throughout. Nothing is relaxed in a field, so it only estimates the intrinsic coercive field. Real films switch by nuclei and moving walls, at lower fields. The free path holds no atoms, and its barrier depends on the cell's size. It was searched with PET-MAD, on which its way between the saddles rests. The other methods have only the saddle that is highest in the main one.", "known_errors": ["The checks against measurements give mean differences, for r²SCAN+rVV10 unless another method is named. Our marks were set beforehand. A value's is in brackets, and changes between compositions or stresses have to be within 50% of their size, with 80% going the right way.", "The polarisation, against the remanent one of AlScN, AlBN, AlYN, AlGdN, GaScN and ZnMgO films: 7% off on 15 values (mark 10%); the changes are 37% off; 6 of 6 go the right way. This met our marks.", "The steepest slope of a uniform reversal's energy against its polarisation, in stress-free cells, against alloy films' coercive fields: 4.0 times as large on 9 values (mark 50%). This missed our marks. In clamped AlScN it's 6 times. Films switch by nuclei and moving walls.", "That slope's relative changes, against those of coercive fields: the changes are 39% off; 12 of 14 go the right way. This met our marks.", "Barriers have no measured values. Other dopants weren't checked, nor the effects of vacancies.", "VASP's r²SCAN+rVV10 differs by 1% on 6 barriers (of 228 meV per formula unit on average).", "In undoped crystals, on 24 barriers (of 409 meV per formula unit on average), the differences from the RPA are 3% for r²SCAN+rVV10, 4% for r²SCAN, 8% for PBEsol, 4% for LDA and 2% for HSE06.", "The free path is searched twice, the second time harder, and the lower sound one is kept. ", "Our DFT code warns that the Berry phases' mesh is coarse, but 2×2×4 k-points changed 7 polarisations by 0.2% at most.", "Another quasi-random arrangement of the dopants changed 12 uniform barriers by 4% on average, and 19 meV per formula unit at most."], "starting_state": {"r²SCAN+rVV10": {"a_A": 3.119, "c_A": 4.999, "c_over_a": 1.603, "mean_u": 0.3816, "least_and_most_buckling_of_a_column_A": [0.41, 0.62], "volume_per_cation_site_A3": 21.06, "by_element": {"Al": {"coordination": 4.0, "bond_A": 1.895, "bader_charge_e": 2.5}, "N": {"coordination": 4.0, "bond_A": 1.893, "bader_charge_e": -2.5}, "P": {"coordination": 4.0, "bond_A": 2.193, "bader_charge_e": -2.37}}}, "gap_eV": {"r²SCAN+rVV10": 4.09, "HSE06": 4.73}}, "uniform_reversal": {"by the layered hexagonal structure": {"motion": "Each buckled layer flattens, and buckles the other way.", "barrier_meV_per_formula_unit": {"r²SCAN+rVV10": 245.4, "r²SCAN": 254.4, "PBEsol": 211.7, "LDA": 211.3, "HSE06": 243.8}, "polarisation_uC_per_cm2": {"r²SCAN+rVV10": 133.5, "r²SCAN": 133.3, "PBEsol": 132.4, "LDA": 134.5}, "steepest_slope_as_a_field_there_and_back_MV_per_cm": {"r²SCAN+rVV10": [32.2, 32.3], "r²SCAN": [33.1, 32.9], "PBEsol": [28.1, 28.1], "LDA": [28.7, 28.7]}, "reversed_state's_energy_meV_per_formula_unit": {"r²SCAN+rVV10": 0.0, "r²SCAN": 0.0, "PBEsol": 0.0, "LDA": 0.0}, "r²SCAN+rVV10": {"anions'_mean_travel_against_the_cations_A": 1.184, "effective_charge_of_an_anion_over_that_travel_e": -2.97, "images": {"charge_switched_uC_per_cm2": [0.0, 8.7, 22.4, 42.9, 71.9, 109.3, 133.6, 157.7, 195.3, 224.4, 245.0, 258.4, 267.0], "energy_meV_per_formula_unit": [0.0, 20.0, 76.6, 154.6, 222.4, 245.7, 244.0, 245.7, 222.1, 153.6, 75.0, 19.4, 0.0], "largest_force_left_eV_per_A": 0.08}}, "top": {"r²SCAN+rVV10": {"a_A": 3.29, "c_A": 4.234, "c_over_a": 1.287, "mean_u": 0.5202, "least_and_most_buckling_of_a_column_A": [-0.09, -0.06], "volume_per_cation_site_A3": 19.85, "by_element": {"Al": {"coordination": 4.4, "bond_A": 1.939, "bader_charge_e": 2.52}, "N": {"coordination": 4.4, "bond_A": 1.937, "bader_charge_e": -2.52}, "P": {"coordination": 4.8, "bond_A": 2.204, "bader_charge_e": -2.44}}}, "gap_eV": {"r²SCAN+rVV10": 3.67, "HSE06": 4.34}}}}, "lowest_free_path_found": {"search": "PET-MAD relaxed 10 paths, towards 1 reversed state. The one that was kept, by its r²SCAN+rVV10 top, began as the route by the layered hexagonal structure, taken by single columns. It has 21 high summits in PET-MAD, of which r²SCAN+rVV10 refined 1.", "barrier_meV_per_formula_unit": {"r²SCAN+rVV10": 89.3, "r²SCAN": 85.8, "PBEsol": 87.5, "LDA": 90.7, "HSE06": 86.8}, "r²SCAN+rVV10": {"barrier_eV_per_cell": 4.29, "barrier_over_the_lowest_uniform_one": 0.36, "columns_at_the_top": {"under a fifth of the way": 15, "on their way": 1, "over four fifths of the way": 8}}, "top": {"r²SCAN+rVV10": {"a_A": 3.13, "c_A": 5.06, "c_over_a": 1.616, "mean_u": 0.4615, "least_and_most_buckling_of_a_column_A": [-0.65, 0.63], "volume_per_cation_site_A3": 21.46, "by_element": {"Al": {"coordination": 3.9, "bond_A": 1.89, "bader_charge_e": 2.5}, "N": {"coordination": 4.0, "bond_A": 1.889, "bader_charge_e": -2.5}, "P": {"coordination": 4.0, "bond_A": 2.2, "bader_charge_e": -2.38}}}, "gap_eV": {"r²SCAN+rVV10": 3.76, "HSE06": 4.39}}}, "changes": {"from": "AlN, stress-free", "the barrier to uniform reversal by the layered hexagonal structure, in meV per formula unit": {"r²SCAN+rVV10": 19.2, "r²SCAN": 19.6, "PBEsol": 17.2, "LDA": 17.2, "HSE06": 20.2, "methods_agree_on_the_sign": "yes"}, "the barrier on the lowest free path found, in meV per formula unit": {"r²SCAN+rVV10": -5.7, "r²SCAN": -5.6, "PBEsol": -5.0, "LDA": -5.3, "HSE06": -5.2, "methods_agree_on_the_sign": "yes"}, "the polarisation that reverses by the layered hexagonal structure, in μC/cm²": {"r²SCAN+rVV10": -1.5, "r²SCAN": -1.4, "PBEsol": -1.4, "LDA": -1.5, "methods_agree_on_the_sign": "yes"}}, "r²SCAN+rVV10_structure_at_the_top_by_the_layered_hexagonal_structure": {"cell_A": [[9.871, 0.0, 0.0], [0.0, 11.398, 0.0], [0.0, 0.0, 8.469]], "fractional_positions": {"Al": "0.9981 0.9959 0.9656; 0.1667 0.2258 0.9574; 0.0002 0.1650 0.2192; 0.1667 0.4164 0.2419; 0.9989 0.9977 0.4647; 0.1667 0.2431 0.4722; 0.9963 0.1632 0.7110; 0.1667 0.4164 0.7013; 0.9782 0.5120 0.9577; 0.1667 0.7491 0.9672; 0.9987 0.6675 0.2195; 0.1667 0.9165 0.2145; 0.9945 0.5035 0.4720; 0.1667 0.7519 0.4630; 0.9988 0.6712 0.7108; 0.1667 0.9162 0.7158; 0.3352 0.9959 0.9656; 0.4988 0.2504 0.9673; 0.3331 0.1650 0.2192; 0.4997 0.4173 0.2195; 0.3345 0.9977 0.4647; 0.5015 0.2489 0.4629; 0.3370 0.1632 0.7110; 0.5029 0.4152 0.7108; 0.3551 0.5120 0.9576; 0.5031 0.7527 0.9656; 0.3347 0.6675 0.2195; 0.5013 0.9170 0.2162; 0.3388 0.5035 0.4720; 0.5019 0.7517 0.4646; 0.3345 0.6712 0.7108; 0.5018 0.9171 0.7141; 0.6667 0.0016 0.9655; 0.8346 0.2504 0.9674; 0.6667 0.1674 0.2126; 0.8336 0.4173 0.2195; 0.6667 0.0017 0.4648; 0.8319 0.2489 0.4629; 0.6667 0.1676 0.7177; 0.8304 0.4152 0.7107; 0.6667 0.5008 0.9659; 0.8302 0.7527 0.9656; 0.6667 0.6665 0.2166; 0.8320 0.9170 0.2162; 0.6667 0.4999 0.4644; 0.8314 0.7517 0.4646; 0.6667 0.6666 0.7138; 0.8315 0.9171 0.7141", "N": "0.9995 0.9978 0.2258; 0.1667 0.2447 0.2375; 0.9952 0.1635 0.4749; 0.1667 0.4163 0.4790; 0.9990 0.9973 0.7248; 0.1667 0.2419 0.7131; 0.9972 0.1601 0.9757; 0.9960 0.5029 0.2374; 0.1667 0.7498 0.2232; 0.9996 0.6720 0.4750; 0.1667 0.9171 0.4755; 0.9935 0.5042 0.7133; 0.1667 0.7501 0.7273; 0.9955 0.6721 0.9758; 0.1667 0.9161 0.9750; 0.3338 0.9978 0.2258; 0.4995 0.2500 0.2228; 0.3382 0.1635 0.4749; 0.5030 0.4140 0.4749; 0.3344 0.9973 0.7248; 0.4998 0.2499 0.7276; 0.3361 0.1601 0.9757; 0.5048 0.4173 0.9759; 0.3373 0.5029 0.2374; 0.5017 0.7511 0.2261; 0.3337 0.6720 0.4750; 0.5019 0.9173 0.4748; 0.3398 0.5042 0.7133; 0.5020 0.7515 0.7245; 0.3379 0.6721 0.9757; 0.5024 0.9171 0.9758; 0.6667 0.0016 0.2252; 0.8338 0.2500 0.2228; 0.6667 0.1672 0.4756; 0.8303 0.4140 0.4748; 0.6667 0.0015 0.7254; 0.8336 0.2499 0.7276; 0.6667 0.1677 0.9749; 0.8286 0.4173 0.9760; 0.6666 0.5005 0.2266; 0.8317 0.7511 0.2261; 0.6667 0.6663 0.4752; 0.8314 0.9173 0.4748; 0.6667 0.5005 0.7241; 0.8313 0.7515 0.7245; 0.6667 0.6666 0.9754; 0.8309 0.9171 0.9758", "P": "0.1667 0.4155 0.9783"}}, "run_times": ["one route's r²SCAN+rVV10 relaxations and elastic bands in our DFT code, with starts and steps from PET-MAD (96 atoms): 627 s on 8 vCPUs (AMD EPYC 9755).", "a search for paths with PET-MAD, and its r²SCAN+rVV10 saddles in our DFT code, 2 runs (96 atoms): 1,808 to 5,339 s each on 16 vCPUs (Intel Xeon 6975P-C).", "r²SCAN+rVV10 single points in our DFT code, with a search for lower electronic states and Bader charges (96 atoms): 376 s on 8 vCPUs (AMD EPYC 9755).", "the phases, bands and saddle relaxed again in r²SCAN, in our DFT code, with steps from PET-MAD (96 atoms): 295 s on 8 vCPUs (AMD EPYC 9755).", "r²SCAN single points in our DFT code, with a search for lower electronic states (96 atoms): 81 s on 8 vCPUs (AMD EPYC 9755).", "the phases, bands and saddle relaxed again in PBEsol, in our DFT code, with steps from PET-MAD (96 atoms): 223 s on 8 vCPUs (AMD EPYC 9755).", "PBEsol single points in our DFT code, with a search for lower electronic states (96 atoms): 57 s on 8 vCPUs (AMD EPYC 9755).", "the phases, bands and saddle relaxed again in LDA, in our DFT code, with steps from PET-MAD (96 atoms): 200 s on 8 vCPUs (AMD EPYC 9755).", "LDA single points in our DFT code, with a search for lower electronic states (96 atoms): 54 s on 8 vCPUs (AMD EPYC 9755).", "HSE06 single points in our DFT code, with a search for lower electronic states (96 atoms): 29 s on one H100.", "r²SCAN+rVV10 single points in our DFT code, with a search for lower electronic states and Berry phases (96 atoms): 158 s on 8 vCPUs (AMD EPYC 9755).", "r²SCAN single points in our DFT code, with a search for lower electronic states and Berry phases (96 atoms): 106 s on 8 vCPUs (AMD EPYC 9755).", "PBEsol single points in our DFT code, with a search for lower electronic states and Berry phases (96 atoms): 68 s on 8 vCPUs (AMD EPYC 9755).", "LDA single points in our DFT code, with a search for lower electronic states and Berry phases (96 atoms): 68 s on 8 vCPUs (AMD EPYC 9755)."]}